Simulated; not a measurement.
{"formula": "La2Si3O9", "space_group": "C2/m", "property": "refractive index and optical absorption", "method": {"name": "r²SCAN by independent particles, moved to HSE06's gap, without excitons, local fields, phonons or spin–orbit coupling", "program": "dft", "known_error": "In our tests on 54 crystals with direct gaps over 1.2 eV, it missed the refractive index measured below the gap by 3% on average, while Abbe numbers were about a quarter too high, and absorption near the edge was often only half the measured."}, "notes": ["r²SCAN misplaces the f levels of La, so the transitions from or to them are unreliable.", "The onsets share the error of HSE06's gap. In our tests on 19 crystals other than halides to which it gave over 6 eV, HSE06 missed the measured gap, mostly an edge of absorption, by 0.65 eV on average, and was usually too narrow.", "Coordinates of k are in the reciprocal axes of the conventional cell.", "The remaining notes are on the crystal's structure and ground state.", "The gap in r²SCAN is typically 20 to 30% too narrow, by our tests."], "caution": "The crystal's structure or ground state is in some doubt; see the notes after the results.", "structure": {"cell": {"a": 16.621, "b": 5.489, "c": 7.393, "beta": 111.34}, "sites": [["La", "4i", 0.1135, 0, 0.7141], ["La", "4i", 0.2102, 0, 0.3296], ["Si", "4g", 0, 0.2367, 0], ["Si", "4i", 0.3314, 0, 0.9566], ["Si", "4i", 0.4316, 0, 0.5732], ["O", "4h", 0, 0.2976, 0.5], ["O", "4i", 0.0222, 0, 0.1703], ["O", "4i", 0.2635, 0, 0.7375], ["O", "4i", 0.2877, 0, 0.1155], ["O", "4i", 0.4761, 0, 0.8238], ["O", "8j", 0.1083, 0.2541, 0.0134], ["O", "8j", 0.1436, 0.2792, 0.4876]], "relaxed_in": "r²SCAN", "starting_structure": "a calculated one from the Materials Project"}, "values": {"refractive_index_at_long_wavelengths": 1.85, "electronic_permittivity": 3.43, "refractive_index_at_589_nm": 1.87, "refractive_index_at_589_nm_by_polarisation": {"at 43° from c": 1.84, "along b": 1.87, "at 22° from a": 1.9}, "birefringence_at_long_wavelengths": 0.054, "birefringence_at_589_nm": 0.057, "abbe_number": 61, "onset_of_direct_absorption_at_1_per_μm_eV": 6.57, "onset_above_band_gap_eV": 0.18, "onset_of_direct_absorption_at_10_per_μm_eV": 6.76, "direct_absorption_at_589_nm_per_μm": 0, "efficiency_of_an_ideal_solar_cell_0.5_μm_thick_by_direct_absorption_percent": 0.0}, "ground_state": {"method": "r²SCAN", "program": "dft", "energy_above_hull_meV_per_atom": 72, "magnetic_order": "none"}, "notes_on_the_results": {"notes": ["Every transition is moved up by 1.26 eV, which makes the least direct gap 6.39 eV, as in HSE06. That is also its band gap.", "The transition across r²SCAN's least direct gap, at the zone-boundary point k = (1, 0, 0), is forbidden or nearly so: its Kane energy 2|p|²/m is under 0.01 eV. The first transition at that point whose mean Kane energy is 1 eV or more lies 1.82 eV higher.", "Some polarisation reaches 1 per μm at 6.54 eV, and at 6.72 eV all of them do, a spread of 0.18 eV. The first polarisation lies along b and the last at 39° from c, 90° apart.", "Up to 13 eV, the mean ε₂, smoothed by 0.1 eV, has peaks of 1.9 at 7.6 eV and 4.8 at 10.7 eV.", "The remaining notes are on the crystal's structure and ground state.", "The crystal's relaxation began in space group P-1 with 28 atoms in the primitive cell, and ended within 0.03 Å of the higher symmetry of space group C2/m.", "Another structure of this formula, one from the Materials Project in space group P6_3/m, lies 29 meV per atom below the crystal."]}, "run_times": {"this_property": ["HSE06 single point with band energies (28 atoms, 16 k-points, bands at 4 k-points): 19 s on 16 vCPUs (AMD EPYC).", "r²SCAN single point with independent-particle optics (28 atoms, 60 k-points, 209 bands, k·p interpolation between the k-points): 47 s on 16 vCPUs (AMD EPYC).", "r²SCAN single point with independent-particle optics (28 atoms, 60 k-points, 1 k-point for the optics, 97 empty bands): 19 s on 16 vCPUs (AMD EPYC).", "Together these used 23 vCPU-minutes."]}}